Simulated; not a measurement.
{"formula": "Y8CoSn2", "space_group": "C2/m", "property": "Bader charges", "method": {"name": "r²SCAN, with Bader's analysis of the density", "program": "our DFT code", "known_error": "In our tests on over 100 crystals, our DFT code's and VASP's mean charges of an element differed by 0.01 e in the median, and by about 0.3 e at most, in perchlorates, where our DFT code's match a calculation with all the electrons."}, "notes": ["Sites are numbered by element in the order of the structure's list, and are given only where an element's atoms differ by 0.05 e or more.", "A Bader charge is not an oxidation state: in a salt it's usually smaller, and in an alloy it also counts how the atoms share the space.", "Our own script averages the atoms' charges, and gives any maximum of the density on a bond between two like atoms of a non-metal or metalloid to those atoms.", "Electrons between the atoms, as in an electride, count as an atom's unless the density has a maximum there.", "The values leave out spin–orbit coupling.", "The remaining notes are on the crystal's structure and ground state.", "r²SCAN puts the magnetic metals Cr, Fe and Co too low in energy beside many of their compounds, so one that has been made can seem unstable, most of all where that element is among its competing phases.", "A non-collinear magnetic order, of which none was calculated, may be lower.", "r²SCAN can give a metal moments that are too large, or that the real one lacks, and can choose the wrong order."], "structure": {"cell": {"a": 19.209, "b": 4.683, "c": 7.079, "beta": 96.44}, "sites": [["Y", "4i", 0.0946, 0, 0.5118], ["Y", "4i", 0.1342, 0, 0.0255], ["Y", "4i", 0.2798, 0, 0.6718], ["Y", "4i", 0.4966, 0, 0.2214], ["Co", "2a", 0, 0, 0], ["Sn", "4i", 0.3214, 0, 0.2347]], "relaxed_in": "r²SCAN", "starting_structure": "a calculated one from the Alexandria database"}, "values": {"mean_charges_e": {"Y": 0.93, "Co": -2.73, "Sn": -2.34}, "charges_of_unlike_sites_e": {"Y1": 0.7, "Y2": 1.15, "Y3": 0.92, "Y4": 0.93}, "mean_basin_volumes_Å3": {"Y": 24.1, "Co": 35.0, "Sn": 44.5}}, "ground_state": {"method": "r²SCAN", "program": "our DFT code", "energy_above_hull_meV_per_atom": 107, "magnetic_order": "antiferromagnetic"}, "run_times": {"this_property": ["Our DFT code, r²SCAN single point with Bader charges (22 atoms, 160 k-points, spin-polarised): 7.6 min on 16 vCPUs (Intel Xeon)."]}}